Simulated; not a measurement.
{"formula": "Na2Si3O7·H2O", "space_group": "P2_1/c", "property": "band gap", "method": {"name": "HSE06, without phonons or spin–orbit coupling, but for the values that name the coupling", "program": "dft"}, "notes": ["HSE06's band edges were sought on its k-mesh, at points where the ground state's bands lie at or near their edges, and where its own levels pointed to a narrower gap. So a place that symmetry doesn't fix is usually taken from those bands, and is only rough.", "Coordinates of k are in the reciprocal axes of the conventional cell."], "structure": {"cell": {"a": 7.302, "b": 12.73, "c": 9.066, "beta": 119.16}, "sites": [["Na", "4e", 0.1471, 0.1684, 0.4946], ["Na", "4e", 0.2955, 0.5777, 0.9643], ["H", "4e", 0.1951, 0.0935, 0.8221], ["H", "4e", 0.1526, 0.0004, 0.6996], ["Si", "4e", 0.2211, 0.6305, 0.5635], ["Si", "4e", 0.2555, 0.1028, 0.179], ["Si", "4e", 0.3571, 0.696, 0.3103], ["O", "4e", 0.0232, 0.1565, 0.0625], ["O", "4e", 0.1138, 0.0756, 0.7044], ["O", "4e", 0.2054, 0.6172, 0.1699], ["O", "4e", 0.2599, 0.5056, 0.5814], ["O", "4e", 0.2912, 0.6805, 0.7489], ["O", "4e", 0.3217, 0.0869, 0.3701], ["O", "4e", 0.3581, 0.6878, 0.4909], ["O", "4e", 0.3959, 0.1874, 0.1392]], "relaxed_in": "r²SCAN", "starting_structure": "a measured one from the Crystallography Open Database"}, "values": {"band_gap_eV": 6.42, "gap_type": "indirect", "valence_top_at": "near k = (0.25, 0.01, −0.37)", "conduction_bottom_at": "Γ", "least_direct_gap_eV": 6.46, "least_direct_gap_at": "Γ", "band_gap_with_spin_orbit_eV": 6.42}, "ground_state": {"method": "r²SCAN", "program": "dft", "energy_above_hull_meV_per_atom": 5, "band_gap_eV": 5.28, "magnetic_order": "none"}, "notes_on_the_results": {"notes": ["At their nearest, the two edges' k-points lie 0.28 Å⁻¹ apart.", "Spin–orbit coupling doesn't change the gap in r²SCAN on this structure, and so is taken not to change HSE06's."], "on_the_method": {"known_error": "In our tests on 19 crystals other than halides to which it gave over 6 eV, HSE06 missed the measured gap, mostly an edge of absorption, by 0.65 eV on average, and was usually too narrow."}}, "run_times": {"this_property": ["HSE06 single point with band energies (60 atoms, 8 k-points, bands at 5 k-points): 39 s on 32 vCPUs (AMD EPYC).", "r²SCAN+SOC single point with band energies (60 atoms, 12 k-points, with a search for the band edges over many further k-points): 32 s on 16 vCPUs (AMD EPYC).", "Together these used 29 vCPU-minutes.", "Of these, the runs added for a study of the band edges with spin–orbit coupling (methods run: r²SCAN+SOC) used 8.5 vCPU-minutes.", "A calculation may also rest on runs that weren't added for it."]}}